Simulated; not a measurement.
{"formula": "Ce4RuAt5", "space_group": "C2/m", "property": "effective masses", "method": {"name": "r²SCAN+rVV10 without spin–orbit coupling or phonons, as the bare bands' conductivity masses, averaged over each edge's carriers at 300 K", "program": "The DFT code and BoltzTraP2 26.3.1"}, "notes": ["A carrier's mass is the harmonic mean over directions.", "The distance to the next band is the least at one k-point, among the states within 0.1 eV of the edge.", "Spin–orbit coupling on its heavy atoms can change the masses markedly.", "The moments are held in their order, which a real crystal may have lost at 300 K. Another order, even of nearly the same energy, can halve or double a heavy mass.", "The remaining notes are on the crystal's structure and ground state.", "Nearly all the compounds of At from which the hull is built are copies of like elements' compounds, so a missing competing phase is likelier than usual.", "r²SCAN leaves the 4f electron of trivalent Ce at the Fermi level, which can make an insulator a metal. A partly filled 4f shell has several states in r²SCAN, and a calculation can end in one that is up to 0.1 eV per atom above the lowest. Spin–orbit coupling, left out unless a result names it, is strong in At. In our r²SCAN tests it raised four astatides' formation energies by 0.2 eV per At atom, lowered KAtF₄'s by as much, and narrowed the astatides' gaps by up to 0.9 eV.", "Beside the open 4f shell of trivalent Ce, Eu or Yb, the gap in r²SCAN+rVV10 usually opens at the 4f levels, and was 4 to 8 times too narrow in our tests on five oxides.", "r²SCAN+rVV10 can choose the wrong magnetic order, or give one to a crystal that really has none."], "caution": "Some of these results are doubtful; see the notes after them.", "values": {"electron_mass_mₑ": 3.3, "electron_masses_by_direction_mₑ": {"along b": 1.5, "at 8° from a": 7.3, "at 8° from the normal to the ab plane": 12}, "electron_density_of_states_mass_mₑ": 5.0, "effective_density_of_conduction_states_at_300_K_per_cm3": 2.8e+20, "distance_to_the_next_conduction_band_of_its_spin_eV": 0.01, "hole_mass_mₑ": 2.0, "hole_masses_by_direction_mₑ": {"along b": 0.98, "along c": 3.5, "normal to the bc plane": 6.1}, "hole_density_of_states_mass_mₑ": 2.1, "effective_density_of_valence_states_at_300_K_per_cm3": 7.4e+19, "distance_to_the_next_valence_band_of_its_spin_eV": 0.17}, "structure": {"cell": {"a": 19.76, "b": 4.381, "c": 9.245, "beta": 103.64}, "sites": [["Ce", "4i", 0.138, 0, 0.0706], ["Ce", "4i", 0.5005, 0, 0.2081], ["Ru", "2a", 0, 0, 0], ["At", "2c", 0, 0, 0.5], ["At", "4i", 0.326, 0, 0.1801], ["At", "4i", 0.3278, 0, 0.6496]], "relaxed_in": "r²SCAN+rVV10", "starting_structure": "a guess, made by putting other elements into another crystal's structure, with its cell estimated from like compounds, by learned potentials and a fit to DFT's volumes"}, "ground_state": {"method": "r²SCAN+rVV10", "program": "dft", "energy_above_hull_meV_per_atom": 0, "magnetic_order": "antiferromagnetic"}, "notes_on_the_results": {"notes": ["The conduction band may be cerium's 4f, which r²SCAN misplaces.", "The magnetic cell is twice as large as the crystal's primitive cell. That folds the bands, so the next band can be the same one, brought from another wavevector.", "The remaining notes are on the crystal's structure and ground state.", "The crystal's strongest bonds, judged by their lengths, formed layers before its relaxation, and now form a three-dimensional network.", "One compound that might be among its lowest competing phases, Ce₃RuAt₃ (structure by analogy, space group P2_1/m, with 14 atoms in its primitive cell), went uncalculated, so the energy above the hull may be too low.", "Relaxing the crystal in its magnetic order failed or led to another order, so its structure is not its own minimum.", "A further run with spin–orbit coupling ended with markedly other moments than the ground state's, which may or may not be the coupling's doing."], "on_the_method": {"known_error": "We have no test on magnets or on bands as narrow as its electrons', whose masses depend strongly on the functional, and whose real carriers often hop as small polarons."}}, "run_times": {"this_property": ["r²SCAN+rVV10 single point with band energies, with its SCF unconverged, 12 runs (20 atoms, 60 k-points, spin-polarised): from 9.1 min (bands at 289 k-points) to 43 min (bands at 320 k-points) on 16 vCPUs, summing to 4.7 h.", "r²SCAN+rVV10 single point with band energies, 6 runs (20 atoms, 60 k-points, spin-polarised): from 36 min (bands at 1 k-point) to 91 min (bands at 38 k-points) on 32 vCPUs, summing to 5.6 h.", "BoltzTraP2, band interpolation and Boltzmann transport (20 atoms, 40 bands, 552 irreducible k-points): 9 s on 4 vCPUs (AMD EPYC).", "Together these used 255 vCPU-hours."]}}